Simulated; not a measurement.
{"property": "binding of a point defect to a dislocation", "host": "InP", "host_structure": "zinc-blende", "dislocation": "30° Shockley partial", "burgers_vector": "1/6⟨112⟩, 2.41 Å long", "line": "⟨110⟩", "glide_plane": "{111}", "core": "In core", "form": "glide set, with its core atoms paired along the line", "defect": "Cr in place of In", "series": ["Substitutes for In, and its vacancy, at the 30° Shockley partial (In core) in InP, by defect", "Cr in place of In at the dislocations of InP, by dislocation"], "definition": "The defect's energy in the perfect crystal less that at its best place found at the core, each over the same cell without it, so that a positive value means attraction. The defect is defined by the atoms added and removed, and may take any shape. The main value has the Fermi level 65% of the way up each method's own gap, which is about as near to the middle as the clean cores stay neutral in HSE06, and on each side the charge that HSE06 makes stable there, among those found. The cores' own bands keep their filling.", "cell": "A periodic cell of 576 atoms, 16.7 Å long along the line, has two straight dislocations of opposite sign, joined by a ribbon of intrinsic stacking fault. Each lies 20 Å from the nearest other, and the cell was strained to cancel its mean stress, except along the line. The two cores are chemically unlike, and can carry opposite charges, which shifts each one's electrostatic potential. One dislocation takes the defect.", "method": "Plane-wave PAW DFT in our DFT code, at 0 K, with no vibrations or spin–orbit coupling. Every run has a cutoff of 330 eV (the middle of its fade, and below the program's default for many elements) and Gaussian smearing of 0.01 eV. r²SCAN relaxed the structures, at its own lattice. The values in HSE06 and a dielectric-dependent r²SCAN hybrid (10.3% exact exchange, which is 1/ε∞ in r²SCAN) are single points on those. Each supercell's energy follows our DFT code's search for lower electronic states, magnetic ones included. The reference is a perfect supercell of 576 atoms with the same length along the line. Forces are under 0.02 eV/Å, at the k-point (¼, ¼, ¼). Charged cells have Kumagai and Oba's correction, with r²SCAN's static permittivity (a mean of 12.7), and the two cells are aligned by the potential at the atoms farthest from the cores. A charge counts only where our own test finds its carriers bound to the defect, and not spread through the cell or along a core. A carrier that only a hybrid's own relaxation would trap is missed.", "search": "At the core the learned potential PET-OMat made 62 relaxations, from unlike sites and from random leaps. At each charge of the main search another learned potential relaxed 42 starts. DFT relaxed 24 structures: the lowest of those and some sites picked for their strain or bonding, and at other charges its own lowest. The perfect crystal was searched likewise, with 4 in DFT. At the charge +2 at the core, HSE06 was also run on a structure of higher spin (3 P at 2.37–2.38 Å, 0.7 Å from the core's middle), which in r²SCAN has 5 μB and lies 0.12 eV above the best. Each hybrid that ran at that charge takes the lower of the two, which in HSE06 is that structure. At the charge 0 at the core, HSE06 was also run on a structure of higher spin (3 P at 2.39–2.42 Å, 0.8 Å from the core's middle), which in r²SCAN has 5 μB and lies 0.25 eV above the best. Each hybrid that ran at that charge takes the lower of the two, which in HSE06 is that structure.", "known_errors": "This kind of calculation missed its small check against measurements. In Si, r²SCAN binds neutral O 44% and neutral B 90% more strongly than measured, and neutral Au 53% more weakly, though measurements average over sites. A weaker check of sites, mostly against images of nitride alloys, passed with 9 of 10: in eight cases in GaN, AlN and diamond (four from one experiment) r²SCAN puts the solute on the observed side of the core, as its size alone would, and in GaN it picks the dislocation that gathers more Al, but not the one that gathers more Mg. Binding energies in other hosts, and the charge levels, are unchecked. In 15 repeats, a cell with 1.8 times the atoms changed r²SCAN's binding by 0.025 eV (3%) on average, and by up to 0.08 eV (20%) for a charged dopant in GaAs. In 5, a longer line changed it by 0.016 eV (1%) on average. In 29 random cases, two searches from different seeds, one twice as wide and neither with exchanges of atoms, gave main values within 0.05 eV in 25. For a vacancy and an interstitial in SiC they differed by 0.6 and 0.7 eV (19 and 66%). In 6 cases the energy at some charge differed by over 0.1 eV, so the other charges and the levels are less sure. On 67 bindings in 14 semiconductors, r²SCAN in VASP differed by 0.024 eV (2%) on average, and at most by 0.18 eV (43%), for Cu in InP. That leaves out five in which VASP ended in another spin state, and those in which it gave no value. In 58 tests of r²SCAN, PBEsol and RPBE on small cells, these settings gave forces within 0.5% of those at 600 eV with the default cores.", "doubts": ["A charged defect's binding here includes the electrostatic potential of a charged line, which depends on the distance to the other core, and in a real crystal on its screening."], "charge": {"at_the_core": 1, "in_the_perfect_crystal": -1}, "binding_energy_eV": {"r²SCAN": 0.69, "HSE06": 0.9, "dielectric-dependent r²SCAN hybrid": 0.68}, "agreement": "All find attraction. They span 0.22 eV, or 29% of their mean size.", "by_charge": {"+3": {"r²SCAN at the core": "3 P at 2.37–2.38 Å, 4.0 μB, but not stable while the clean core is neutral, so the core itself may hold these carriers", "r²SCAN in the perfect crystal": "not calculated"}, "+2": {"r²SCAN at the core": "4 P at 2.36–2.41 Å, 3.0 μB, but not stable while the clean core is neutral, so the core itself may hold these carriers", "r²SCAN in the perfect crystal": "not calculated"}, "+1": {"r²SCAN at the core": "3 P at 2.37–2.38 Å, 4.0 μB", "r²SCAN in the perfect crystal": "4 P at 2.34 Å, 2.0 μB", "binding_eV": {"r²SCAN": 0.86, "HSE06": 1.65}}, "0": {"r²SCAN at the core": "4 P at 2.37–2.42 Å, 3.0 μB", "r²SCAN in the perfect crystal": "4 P at 2.39–2.41 Å, 3.0 μB", "binding_eV": {"r²SCAN": 0.41, "HSE06": 0.47}}, "−1": {"r²SCAN at the core": "4 P at 2.41–2.46 Å, 4.0 μB", "r²SCAN in the perfect crystal": "4 P at 2.41–2.45 Å, 4.0 μB", "binding_eV": {"r²SCAN": 0.28, "HSE06": 0.26}}, "−2": {"r²SCAN at the core": "not calculated", "r²SCAN in the perfect crystal": "4 P at 2.43 Å, 5.0 μB, and metastable, as freeing carriers to a band gains 0.40 eV"}}, "charge_levels": {"about": "Transitions between the charges that count, in eV above the perfect crystal's valence edge, so with no shallow, hydrogen-like ones. HSE06 has only the charges that r²SCAN makes stable, or nearly so, in or near its gap, at the core or in the crystal. The core's are given only within the window in which the clean core stays neutral, as judged by the clean array's bands and by opening a bond to trap two carriers.", "r²SCAN": {"crystal's_gap": 1.03, "in_the_perfect_crystal": {"+1/0": 0.33, "0/−1": 0.84}, "window": [0.56, 1.01], "at_the_core": {"+1/0": 0.78, "0/−1": 0.97}, "binding_eV_with_the_Fermi_level_at_the_window's_ends": [0.63, 0.28]}, "HSE06": {"crystal's_gap": 1.36, "in_the_perfect_crystal": {"+1/0": 0.22, "0/−1": 0.8}, "window": [0.83, 1.33], "at_the_core": {"+1/−1": 1.2}, "binding_eV_with_the_Fermi_level_at_the_window's_ends": [1.01, 0.26]}}, "by_place": {"about": "r²SCAN's binding at each unlike place that it relaxed, with the charge 0 there and in the perfect crystal.", "columns": ["x from the core's middle (Å)", "y", "the clean site's volume (% over the crystal's)", "nearest atoms", "binding (eV)"], "rows": [[3.4, 0.6, 0.4, "4 P at 2.37–2.42 Å", 0.41], [-1.1, 4.0, -1.8, "4 P at 2.35–2.39 Å", 0.38], [-1.0, 3.9, -4.1, "4 P at 2.35–2.41 Å", 0.31], [0.1, 0.7, 4.2, "3 P + 1 In at 2.35–2.85 Å", 0.31], [0.1, 0.7, 5.0, "3 P + 1 In at 2.34–2.86 Å", 0.3], [0.2, 0.8, 5.0, "3 P at 2.39–2.42 Å, with 5 μB, for 3 in the crystal", 0.15], [-10.2, -9.7, 0.1, "4 P at 2.39–2.41 Å", 0.01, "between the dislocations"]]}, "structures_in_r²SCAN": {"about": "Of the main states. Atoms are given in Å from the guest, with z along the line, and at the core y normal to {111}. The crystal's nearest neighbours are 2.56 Å apart. A Löwdin charge depends on its basis, and suits only a comparison of the two places.", "clean_core": {"period_ang": 8.35, "in_8.35_ang_of_line": {"rings_of_3_4_5_or_7_atoms": {"5": 3}, "atoms_without_their_four_usual_neighbours": {"In bonded to 1 In and 3 P": 2}}, "shortest_and_longest_bonds_ang": {"In–P": [2.51, 2.65], "In–In": [2.8, 2.8]}, "least_and_greatest_bond_angle_deg": [89, 128]}, "at_the_core": {"ang_from_the_core's_middle": 0.7, "side": "the extra half-plane's (compressed)", "clean_site's_Voronoi_volume_percent_over_the_crystal's": 5.0, "clean_site's_neighbours": {"In": 1, "P": 3}, "electron's_potential_energy_at_the_clean_site_over_the_far_atoms'_eV": 0.58, "nearest_atoms": "3 P at 2.37–2.38 Å", "ang_off_its_site": 0.72, "host_atoms_that_moved_over_0.3_bonds": 0, "Lowdin_charge_e": 0.84, "moment_added_to_the_cell_muB": 4.0, "guest's_Hirshfeld_moment_muB": 3.73, "charge_correction_eV": 0.06, "atoms": ["Cr 0.00 0.00 0.00", "P -2.15 -0.84 0.54", "P 2.16 -0.86 -0.48", "P 0.01 2.38 0.08", "In -3.32 -0.06 -1.64", "In 3.37 -0.05 1.62", "In -1.89 -3.40 0.80", "In 1.87 -3.42 -0.82", "In -1.16 3.34 -1.97", "In 2.36 3.34 -0.15", "In -1.20 3.36 2.10", "In -0.04 0.15 4.16", "In 3.48 -0.07 -2.49", "In -3.48 -0.06 2.54", "P -2.06 -0.88 -3.72", "P 2.15 -0.95 3.73", "P -0.58 -4.23 -1.23"]}, "in_the_perfect_crystal": {"nearest_atoms": "4 P at 2.41–2.45 Å", "ang_off_its_site": 0.04, "host_atoms_that_moved_over_0.3_bonds": 0, "Lowdin_charge_e": 0.89, "moment_added_to_the_cell_muB": 4.0, "guest's_Hirshfeld_moment_muB": 3.51, "charge_correction_eV": 0.05, "atoms": ["Cr 0.00 0.00 0.00", "P -0.02 2.41 -0.05", "P 1.18 -0.72 -2.00", "P -2.33 -0.72 0.02", "P 1.16 -0.78 2.01", "In 1.21 -3.27 -2.07", "In -2.40 -3.28 0.01", "In -1.18 3.37 2.02", "In 1.21 -3.32 2.10", "In 2.35 3.37 -0.02", "In 3.57 0.00 2.08", "In 0.02 0.00 4.13", "In -3.60 0.03 -2.04", "In 0.03 0.03 -4.14", "In -3.62 0.02 2.06", "In -1.19 3.41 -2.08", "In 3.60 0.02 -2.11"]}}, "run_times": ["r²SCAN relaxation of the host alone in the dipole's cell, with a search for lower electronic states, in our DFT code (576 atoms): 53 s on one H100.", "a search of a defect's sites and shapes, with the learned potential PET-OMat, 2 runs (576 atoms): 186 to 197 s each on 16 vCPUs (AMD EPYC).", "r²SCAN relaxation of the defect in the dipole's cell, with a search for lower electronic states, in our DFT code, 24 runs (576 atoms): 101 to 538 s each on one H100.", "relaxations with a learned potential, and not DFT, 9 runs (576 atoms): 2 to 8 s each on one shared H100.", "r²SCAN relaxation of the host after the guest has left, in the dipole's cell, with a search for lower electronic states, in our DFT code, 2 runs (576 atoms): 75 to 85 s each on one H100.", "HSE06 single point of the defect in the dipole's cell, with a search for lower electronic states, in our DFT code, 7 runs (576 atoms): 328 to 777 s each on one H100.", "HSE06 single point of the host alone in the dipole's cell, with a search for lower electronic states, in our DFT code (576 atoms): 116 s on one H100.", "r²SCAN relaxation of carriers that the clean core traps, in the dipole's cell, with a search for lower electronic states, in our DFT code, 2 runs (576 atoms): 49 to 128 s each on one H200.", "HSE06 single point of carriers that the clean core traps, in the dipole's cell, with a search for lower electronic states, in our DFT code (576 atoms): 108 s on one H200.", "dielectric-dependent r²SCAN hybrid single point of the defect in the dipole's cell, with a search for lower electronic states, in our DFT code (576 atoms): 436 s on one H100.", "dielectric-dependent r²SCAN hybrid single point of the host alone in the dipole's cell, with a search for lower electronic states, in our DFT code (576 atoms): 146 s on one H200.", "r²SCAN relaxation of the host alone in the perfect supercell, with a search for lower electronic states, in our DFT code (576 atoms): 46 s on one H100.", "r²SCAN relaxation of the defect in the perfect supercell, with a search for lower electronic states, in our DFT code, 4 runs (576 atoms): 89 to 228 s each on one H100.", "HSE06 single point of the defect in the perfect supercell, with a search for lower electronic states, in our DFT code, 3 runs (576 atoms): 152 to 721 s each on one H100.", "HSE06 single point of the host alone in the perfect supercell, with a search for lower electronic states, in our DFT code (576 atoms): 111 s on one H200.", "dielectric-dependent r²SCAN hybrid single point of the defect in the perfect supercell, with a search for lower electronic states, in our DFT code (576 atoms): 660 s on one H100.", "dielectric-dependent r²SCAN hybrid single point of the host alone in the perfect supercell, with a search for lower electronic states, in our DFT code (576 atoms): 148 s on one H200."]}